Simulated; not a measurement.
{"formula": "SrCu2F8", "space_group": "I422", "property": "surface energy and band edges", "of": {"face": "(0 0 1)", "termination": "half a plane of Cu, with 4 F at 1.23 Å beneath it as cut"}, "method": {"name": "r²SCAN on a slab, with HSE06 for the band edges that are marked so", "program": "dft", "known_error": "In our tests on ten faces, ionisation energies were on average 0.4 eV off in HSE06 and 0.8 in r²SCAN, and up to 1.1 and 1.7 too low (MgO), and seven faces' affinities 0.3 and 0.4 eV off on average, and up to 0.9 and 1.2; the surface energy is untested."}, "notes": ["The band edges are the crystal's own, and leave out the face's states in the gap.", "The cut leaves half of one plane on each side, and a face that ends in a whole plane can have very different values.", "The cut breaks 13.6 Cu–F (1.75 Å) bonds per nm², for the two new faces together.", "The slab is bare and stoichiometric. A learned potential (PET-OMat) chose its cut and starting positions, from which r²SCAN relaxed it, with its middle held. A reconstruction may have been missed.", "The remaining notes are on the crystal's structure and ground state.", "In our tests on oxides and fluorides of Cu or Ag that is beyond divalent, the gap in r²SCAN was typically 45 to 65% narrower than HSE06's, which may itself be too wide."], "caution": "Some of these results are doubtful; see the notes after them.", "values": {"surface_energy_J_per_m2": 0.42, "ionisation_energy_eV": 9.59, "electron_affinity_eV": 7.72, "ionisation_energy_hse06_eV": 11.18, "electron_affinity_hse06_eV": 7.2, "gap_at_face_eV": 1.52, "filled_surface_states_above_valence_top_eV": 0.35, "tensile_surface_stress_averaged_over_directions_N_per_m": -1.0, "outer_atoms_move_out_from_slab_middle_A": {"Cu": -1.07}}, "structure": {"cell": {"a": 5.426, "c": 10.891}, "sites": [["Sr", "2a", 0, 0, 0], ["Cu", "4d", 0, 0.5, 0.25], ["F", "16k", 0.1596, 0.3334, 0.8626]], "relaxed_in": "r²SCAN", "starting_structure": "a calculated one, made by putting other elements into a structure from the Materials Project or the Crystallography Open Database and relaxing it with the learned potential PET-OMat", "slab": {"atoms": 33, "thickness_A": 16.3, "surface_cell": {"a": 5.43, "b": 5.43, "gamma": 90.0}}}, "ground_state": {"method": "r²SCAN", "program": "dft", "energy_above_hull_meV_per_atom": 61, "magnetic_order": "none"}, "notes_on_the_results": {"notes": ["Relaxing forms new Cu–F bonds of 1.74 Å in place of severed ones.", "It moves Cu atoms by up to 1.1 Å, so the values are of a face that has rearranged, and may no longer end as it was cut.", "The remaining notes are on the crystal's structure and ground state.", "Another structure of this formula, one from Alexandria in space group C2, lies 7 meV per atom below the crystal."]}, "run_times": {"this_property": ["The learned potential PET-OMat, first guess at the structure, which DFT may not use (11 atoms): 7 s on 4 vCPUs (AMD EPYC).", "The learned potential PET-OMat, screening and relaxations of candidate slabs, 3 runs (at most 128 atoms): from 1.9 min (1 face) to 13 min (12 faces) on 16 vCPUs (AMD EPYC), summing to 18 min.", "r²SCAN relaxation in a fixed cell, 4 runs (9 k-points, cell with vacuum): from 20 s (33 atoms, 5 steps) to 49 s (66 atoms, 6 steps) on 16 vCPUs, summing to 2.3 min.", "r²SCAN relaxation in a fixed cell (22 atoms, 9 k-points, cell with vacuum, 5 steps): 22 s on 4 vCPUs (Intel Xeon).", "r²SCAN single point, 3 runs (cell with vacuum): from 20 s (33 atoms, 16 k-points) to 43 s (66 atoms, 12 k-points) on 16 vCPUs (Intel Xeon), summing to 91 s.", "r²SCAN single point, 6 runs: from 10 s (11 atoms, 80 k-points) to 61 s (33 atoms, 16 k-points, cell with vacuum) on 4 vCPUs, summing to 2.4 min.", "r²SCAN single point with band energies, 2 runs (cell with vacuum): 43 s (33 atoms, 16 k-points, bands at 28 k-points) and 1.7 min (66 atoms, 12 k-points, bands at 16 k-points) on 16 vCPUs (Intel Xeon).", "r²SCAN single point with band energies (11 atoms, 75 k-points, bands at 1 k-point): 6 s on 4 vCPUs (Intel Xeon).", "HSE06 single point with band energies (11 atoms, 75 k-points, bands at 4 k-points): 28 s on 16 vCPUs (Intel Xeon).", "HSE06 single point (22 atoms, 9 k-points, cell with vacuum): 31 s on 16 vCPUs (Intel Xeon).", "Together these used 6.9 vCPU-hours.", "These runs were for 3 cuts of its faces together."]}}